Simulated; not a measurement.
{"material": "amorphous SiO₂/largely crystalline HfO₂ with an oxide layer of 75% Y and 25% Lu", "family": "dipole layers between amorphous silica and largely crystalline hafnia", "design": {"dopant": "Y", "codopant": "Lu", "share": 25}, "added_cations_1e14_per_cm2": {"Lu": 1.81, "Y": 5.44}, "method": "Learned potentials made this structure. NEP89 quenched the two films, and PET-MAD relaxed them, and then, with every mass set to 25 u, melted the middle of the stack at 5000 K, held it at 3200 K for 4.5 ps, cooled it to 1400 K in 9 ps and then to 100 K, and relaxed it. r²SCAN at 500 eV (PAW, Γ point, dipole correction) then relaxed it for up to 12 steps, towards 0.12 eV/Å. Atoms tagged 0 stayed where the potentials put them, and those tagged 2 moved as one body. The undoped stacks' and crystalline oxides' values were calculated beforehand in the DFT code, with the same PAW files. A threshold shift is the vacuum step of a blank, which is the same stack with a layer of HfO₂, less this stack's.", "check_against_measurements": "This method missed its check: for six elements, differences between mean shifts were 0.32 V off, where 0.25 was allowed and predicting no change gives 0.44. That supports a large change's direction, and not its size. The other quantities are unchecked. No measured shift was compared for Lu. Measured with Y alone, in other stacks: −0.14 V for 0.1 nm of its oxide, and −0.22 V for 0.7 nm (Zheng et al., IEEE Transactions on Electron Devices, 2022).", "limits": "There is no silicon channel, gate metal or fixed charge, and the layer was put at the interface by hand. The potentials have no explicit long-range electrostatics. PET-MAD's energies favour large dipoles more than r²SCAN's do, so it probably exaggerates differences between layers. The slab's free faces can set its gap. The melt's height is fixed by an assumed volume for each oxide, which the added thickness mostly repeats.", "note": "This is one small glass. Its step scatters from glass to glass by 0.6 to 1.2 V, depending on the layer, so only the mean of many is a prediction. A state's shares are as the DFT code divides it among the atoms, and another division would give other shares.", "zero_of_the_shifts": "The blank only adds HfO₂ to HfO₂, which should shift nothing, yet its vacuum step lies 0.26 ± 0.05 V from that of the stack with no layer, for an unknown cause. So the zero of these shifts is unsure by about that much, and those from the blank were mostly more negative than the measured ones.", "threshold_shift_of_all_cells_V": {"mean": -0.288, "standard_error": 0.077, "cells": 128, "mean_from_the_stack_with_no_layer": -0.024}, "r2SCAN": {"vacuum_step_hafnia_less_silica_eV": -0.797, "slab_gap_eV": 3.952, "highest_filled_state_shares": {"O": 0.95, "Si": 0.0, "Hf": 0.03, "Lu": 0.0, "Y": 0.02}, "lowest_empty_state_shares": {"O": 0.5, "Si": 0.02, "Hf": 0.41, "Lu": 0.02, "Y": 0.06}, "threshold_shift_V": -0.618, "largest_force_left_eV_per_angstrom": 0.287, "dopants": {"Lu": {"effective_coordination_number": 4.39, "oxygen_bond_angstrom": 2.152, "share_of_its_oxygens_on_Si": 0.78, "share_of_its_oxygens_on_Hf": 0.0}, "Y": {"effective_coordination_number": 5.24, "oxygen_bond_angstrom": 2.266, "share_of_its_oxygens_on_Si": 0.31, "share_of_its_oxygens_on_Hf": 0.65}}, "Si_O_Si_bridges": 43, "oxygens_on_one_Si": 10, "O_O_bonds": 0}, "structure_from_the_learned_potentials": {"cell_angstrom": [10.5, 10.5, 29.0], "elements": "O O O O O Si Si O Si Si Si O Si Si O O O Si O Si Si O O Si Si Si O O O O O Si O O O O O O O O Si O O O Si O O O O O O O O Si O O O Si Si O Si Si Si O Si O Si O O O O O Hf O O O Hf O Hf O O O O O O O Hf O O O Hf Hf O O O O Hf O O O O O O Hf Hf O Hf O Hf O O Hf O O Hf Hf O O Hf O Hf O Hf O Hf O Hf O O Hf O Hf O O Hf O O O O O O O Hf Hf O Lu O Y Y O Y O O Lu Y O O O Y O O O Y O", "tags": "10101100000011110010110100110001001100111010000101011100101101001011011021122222121211221221222121211111111222211122211221121112221212122121121111111111111111111111", "positions_angstrom": [[9.855, 7.468, 10.594], [6.463, 9.793, 5.17], [8.187, 5.996, 12.115], [7.145, 3.904, 5.551], [4.677, 9.305, 16.311], [9.324, 0.812, 8.925], [5.062, 9.721, 6.008], [4.737, 3.018, 6.094], [2.286, 0.317, 6.088], [1.471, 7.931, 7.357], [6.609, 5.971, 8.443], [3.157, 4.156, 7.824], [2.619, 8.637, 12.091], [9.456, 5.997, 11.141], [1.231, 8.117, 8.931], [5.86, 5.106, 15.785], [5.326, 6.929, 8.069], [5.747, 4.28, 6.286], [2.408, 4.49, 12.793], [3.699, 2.698, 7.284], [0.294, 8.709, 10.085], [3.451, 3.033, 15.636], [3.79, 0.089, 5.452], [2.054, 3.406, 16.309], [8.681, 3.822, 6.119], [6.807, 9.943, 8.438], [9.898, 10.003, 9.702], [4.086, 8.743, 11.411], [4.597, 8.189, 5.898], [6.177, 4.528, 7.837], [0.676, 4.201, 8.463], [3.925, 1.949, 9.999], [8.748, 3.639, 7.739], [8.982, 10.395, 5.231], [2.602, 2.983, 10.068], [6.648, 5.999, 10.061], [1.889, 9.407, 6.8], [8.011, 6.479, 7.723], [9.761, 2.211, 9.667], [7.7, 0.739, 8.899], [2.165, 4.236, 9.12], [4.516, 2.015, 8.503], [6.479, 2.48, 13.35], [9.978, 0.842, 7.447], [9.97, 1.032, 5.831], [5.452, 10.163, 7.547], [8.366, 7.775, 5.408], [2.323, 7.065, 12.287], [2.732, 6.909, 7.105], [0.245, 5.447, 12.038], [0.962, 0.732, 5.224], [1.326, 9.229, 11.222], [5.025, 2.388, 11.119], [1.908, 5.609, 11.768], [9.45, 2.54, 5.472], [2.49, 1.681, 6.961], [6.472, 7.928, 11.94], [7.912, 9.303, 5.749], [5.663, 9.171, 11.303], [6.262, 9.251, 9.782], [9.066, 6.73, 6.463], [6.613, 6.319, 11.692], [4.341, 6.862, 6.759], [4.889, 5.607, 5.854], [5.464, 1.592, 12.503], [9.337, 5.275, 5.781], [9.729, 3.706, 9.0], [5.969, 0.072, 12.075], [0.046, 7.358, 6.793], [2.206, 5.488, 10.172], [9.242, 4.833, 10.041], [7.828, 9.237, 7.383], [9.707, 9.302, 22.29], [1.744, 5.748, 19.672], [1.413, 4.65, 15.479], [0.32, 0.552, 22.01], [7.038, 7.551, 23.381], [5.887, 2.302, 23.82], [4.448, 2.3, 22.3], [3.079, 9.293, 23.762], [6.776, 0.265, 18.07], [0.635, 5.802, 23.826], [9.574, 2.274, 20.183], [5.888, 5.805, 23.82], [9.008, 5.788, 20.18], [1.177, 0.374, 18.607], [7.039, 4.052, 23.386], [3.078, 5.796, 23.774], [4.09, 0.956, 18.003], [0.32, 4.05, 22.013], [9.704, 2.302, 22.293], [2.944, 7.269, 19.719], [3.042, 0.55, 21.815], [5.568, 4.05, 22.004], [3.079, 2.292, 23.779], [4.06, 7.11, 17.89], [9.706, 5.802, 22.289], [1.845, 3.811, 17.869], [0.635, 2.299, 23.83], [0.761, 1.949, 13.312], [4.295, 2.289, 20.15], [4.096, 1.37, 13.41], [9.574, 9.336, 19.923], [8.366, 3.927, 19.653], [2.968, 4.122, 19.666], [7.036, 2.21, 19.815], [2.941, 8.107, 16.323], [5.569, 7.548, 21.995], [4.45, 5.798, 22.3], [3.045, 7.538, 21.814], [8.326, 2.306, 23.758], [8.285, 7.636, 19.644], [9.475, 9.774, 16.128], [4.316, 5.765, 20.182], [1.787, 7.547, 23.399], [1.786, 4.047, 23.406], [8.295, 4.052, 21.801], [9.67, 3.964, 18.119], [0.377, 2.288, 18.498], [8.295, 0.556, 21.801], [7.036, 0.552, 23.383], [7.014, 9.231, 20.023], [2.915, 0.678, 19.647], [8.326, 9.302, 23.751], [8.096, 0.434, 19.725], [0.919, 7.585, 16.336], [0.252, 9.041, 17.692], [3.043, 4.04, 21.822], [0.636, 9.3, 23.827], [4.452, 9.298, 22.292], [3.983, 9.329, 20.09], [1.788, 0.548, 23.401], [6.378, 2.096, 16.411], [0.323, 7.552, 22.005], [5.55, 5.62, 17.656], [5.888, 9.302, 23.813], [8.327, 5.806, 23.753], [6.731, 7.138, 18.388], [8.297, 7.55, 21.798], [4.38, 4.011, 18.156], [3.495, 6.825, 15.016], [5.566, 0.552, 21.998], [8.04, 0.697, 16.479], [5.629, 2.372, 18.386], [9.501, 7.495, 18.036], [0.311, 3.983, 13.805], [0.989, 2.144, 16.33], [5.458, 9.044, 18.407], [3.933, 0.736, 15.712], [2.026, 8.477, 18.427], [7.364, 3.567, 14.98], [3.26, 0.591, 10.457], [5.594, 5.507, 12.603], [2.335, 1.004, 12.266], [4.173, 5.047, 14.207], [2.434, 9.661, 13.329], [1.783, 2.424, 19.956], [8.882, 1.831, 15.136], [0.381, 0.542, 14.954], [6.88, 4.263, 18.355], [2.049, 10.033, 16.001], [9.178, 1.089, 18.017], [10.285, 5.703, 16.778], [9.245, 4.782, 15.025]]}, "structure_after_r2SCAN": {"cell_angstrom": [10.5, 10.5, 29.0], "elements": "O O O O O Si Si O Si Si Si O Si Si O O O Si O Si Si O O Si Si Si O O O O O Si O O O O O O O O Si O O O Si O O O O O O O O Si O O O Si Si O Si Si Si O Si O Si O O O O O Hf O O O Hf O Hf O O O O O O O Hf O O O Hf Hf O O O O Hf O O O O O O Hf Hf O Hf O Hf O O Hf O O Hf Hf O O Hf O Hf O Hf O Hf O Hf O O Hf O Hf O O Hf O O O O O O O Hf Hf O Lu O Y Y O Y O O Lu Y O O O Y O O O Y O", "tags": "10101100000011110010110100110001001100111010000101011100101101001011011021122222121211221221222121211111111222211122211221121112221212122121121111111111111111111111", "positions_angstrom": [[9.851, 7.424, 10.554], [6.463, 9.793, 5.17], [8.262, 5.975, 12.125], [7.145, 3.904, 5.551], [4.666, 8.551, 16.115], [9.351, 0.785, 8.941], [5.062, 9.721, 6.008], [4.737, 3.018, 6.094], [2.286, 0.317, 6.088], [1.471, 7.931, 7.357], [6.609, 5.971, 8.443], [3.157, 4.156, 7.824], [2.672, 8.542, 12.099], [9.541, 5.957, 11.168], [1.258, 8.112, 8.929], [6.11, 4.435, 15.685], [5.326, 6.929, 8.069], [5.747, 4.28, 6.286], [2.497, 4.281, 12.676], [3.699, 2.698, 7.284], [0.31, 8.66, 10.091], [3.711, 2.5, 15.385], [3.79, 0.089, 5.452], [2.307, 2.671, 16.106], [8.681, 3.822, 6.119], [6.807, 9.943, 8.438], [9.942, 9.981, 9.719], [4.119, 8.864, 11.422], [4.597, 8.189, 5.898], [6.177, 4.528, 7.837], [0.676, 4.201, 8.463], [3.755, 1.81, 9.906], [8.748, 3.639, 7.739], [8.982, 10.395, 5.231], [2.574, 2.966, 10.022], [6.729, 5.97, 10.034], [1.889, 9.407, 6.8], [8.011, 6.479, 7.723], [9.769, 2.193, 9.662], [7.716, 0.708, 8.935], [2.166, 4.241, 9.111], [4.516, 2.015, 8.503], [6.475, 2.398, 13.234], [9.978, 0.842, 7.447], [9.97, 1.032, 5.831], [5.452, 10.163, 7.547], [8.366, 7.775, 5.408], [2.538, 6.957, 12.31], [2.732, 6.909, 7.105], [0.359, 5.44, 12.037], [0.962, 0.732, 5.224], [1.32, 9.037, 11.294], [4.69, 2.031, 11.26], [2.031, 5.524, 11.784], [9.45, 2.54, 5.472], [2.49, 1.681, 6.961], [6.441, 7.796, 11.941], [7.912, 9.303, 5.749], [5.742, 9.064, 11.257], [6.285, 9.132, 9.725], [9.066, 6.73, 6.463], [6.688, 6.2, 11.666], [4.341, 6.862, 6.759], [4.889, 5.607, 5.854], [5.562, 1.319, 12.513], [9.337, 5.275, 5.781], [9.736, 3.687, 9.0], [6.248, -0.043, 11.94], [0.046, 7.358, 6.793], [2.269, 5.48, 10.162], [9.288, 4.784, 10.084], [7.828, 9.237, 7.383], [10.096, 8.433, 22.065], [2.074, 4.85, 19.548], [1.448, 3.849, 15.424], [0.709, -0.317, 21.786], [7.427, 6.683, 23.156], [6.276, 1.433, 23.595], [4.837, 1.431, 22.076], [3.468, 8.425, 23.538], [7.099, -0.56, 17.838], [1.024, 4.934, 23.601], [9.938, 1.388, 19.936], [6.277, 4.936, 23.595], [9.365, 4.937, 19.851], [1.589, -0.509, 18.434], [7.428, 3.184, 23.161], [3.467, 4.928, 23.549], [4.387, 0.158, 17.787], [0.709, 3.181, 21.789], [10.093, 1.433, 22.068], [3.215, 6.419, 19.509], [3.431, -0.318, 21.59], [5.956, 3.181, 21.779], [3.468, 1.424, 23.554], [4.312, 6.309, 17.699], [10.095, 4.933, 22.064], [2.138, 2.929, 17.702], [1.024, 1.43, 23.605], [0.894, 1.618, 13.176], [4.671, 1.418, 19.954], [4.37, 0.813, 13.484], [9.874, 8.486, 19.849], [8.715, 3.052, 19.407], [3.294, 3.246, 19.468], [7.419, 1.352, 19.563], [3.088, 7.2, 16.195], [5.958, 6.679, 21.77], [4.839, 4.929, 22.075], [3.434, 6.669, 21.59], [8.715, 1.437, 23.533], [8.586, 6.817, 19.438], [9.622, 8.999, 15.618], [4.675, 4.911, 19.917], [2.176, 6.678, 23.174], [2.174, 3.178, 23.181], [8.684, 3.183, 21.576], [9.946, 2.962, 17.825], [0.746, 1.372, 18.306], [8.684, -0.313, 21.576], [7.425, -0.316, 23.159], [7.298, 8.402, 19.791], [3.289, -0.165, 19.473], [8.715, 8.434, 23.526], [8.449, -0.456, 19.514], [1.086, 6.687, 16.107], [0.525, 8.364, 17.333], [3.432, 3.171, 21.597], [1.025, 8.431, 23.602], [4.841, 8.43, 22.067], [4.29, 8.458, 19.816], [2.176, -0.321, 23.177], [6.692, 1.308, 16.229], [0.712, 6.684, 21.78], [5.796, 4.798, 17.589], [6.276, 8.433, 23.588], [8.716, 4.937, 23.528], [6.981, 6.311, 18.241], [8.686, 6.681, 21.573], [4.689, 3.123, 17.963], [3.652, 5.977, 14.868], [5.954, -0.317, 21.774], [8.331, -0.121, 16.25], [5.968, 1.521, 18.165], [9.632, 6.895, 17.737], [0.47, 3.638, 13.612], [1.564, 1.186, 16.076], [5.746, 8.222, 18.12], [3.775, -0.051, 15.626], [2.1, 7.482, 18.265], [7.628, 2.919, 15.026], [2.944, 0.491, 10.204], [5.67, 5.28, 12.428], [2.615, 0.959, 12.245], [4.538, 4.33, 14.023], [2.45, 9.56, 13.353], [2.124, 1.552, 19.779], [9.162, 1.164, 15.033], [0.524, -0.135, 14.592], [7.214, 3.438, 18.125], [1.961, 9.073, 15.919], [9.648, -0.047, 17.771], [10.388, 4.988, 16.696], [9.374, 4.236, 14.885]]}, "run_times": ["melt and quench of 2 cells with the learned potential PET-MAD, 64 runs (164 atoms): 2,551 to 5,134 s each on 4 vCPUs (AMD EPYC, Intel Xeon).", "r²SCAN relaxation, 128 runs (164 atoms): 140 to 786 s each on 16 vCPUs (AMD EPYC, Intel Xeon).", "HSE06 single point, 4 runs (164 atoms): 558 to 772 s each on 16 vCPUs (AMD EPYC)."]}